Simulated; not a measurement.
{"formula": "Ag8Zn2Sn", "space_group": "P2/m", "property": "optical response and colour of a metal", "method": {"name": "r²SCAN", "program": "dft", "known_error": "In our tests on 21 metals, its reflectance near 633 nm missed the measured one by 4 percentage points in the median, but by 19 to 28 in copper, TiN and AuAl₂, and in an earlier test by 38 in VN."}, "notes": ["The spectrum is that of independent particles, without local fields or spin–orbit coupling. The free electrons' damping isn't calculated, but taken as 0.1 eV. The transitions between bands are smeared by 0.1 eV, and their lifetimes, which would smooth peaks and dips, are left out.", "A reflectance is a flat surface's at normal incidence, and the colour is that of its mirror reflection in daylight. They and ε are means over polarisations. The film is free-standing and has that mean ε, and the sunlight is AM1.5G. The sphere is far smaller than the wavelength, and a value for a range is a mean over photon energy.", "r²SCAN puts the filled d bands of Ag too high, so any transitions from them begin too low, in a true metal by some tenths of an eV.", "The lowest plasmon is taken as the first energy at which ε₁ rises through zero with an ε₂ under 2, or under 5 if that zero is sharp.", "The remaining notes are on the crystal's structure and ground state.", "r²SCAN puts grey tin, the reference for Sn, about 0.1 eV per atom too far below white tin, the metal (against the real difference in Mehl et al., arXiv:2010.07168). So a metal's formation energy can be about 0.1 eV too high for each Sn atom, as our fit to measured intermetallics also finds, with a wide scatter. That changes its energy above the hull only where elemental Sn is a competing phase."], "values": {"unscreened_plasma_energy_of_free_electrons_eV": 6.28, "least_unscreened_plasma_energy_over_polarisations_eV": 5.27, "polarisation_of_plasmon_and_onset": "in the direction in which the crystal conducts best", "lowest_plasmon_eV": null, "interband_onset_eV": null, "reflectance_percent": {"450 nm": 65, "550 nm": 74, "633 nm": 75, "650 nm": 75}, "permittivity_at_633_nm": {"ε1": -17, "ε2": 15}, "interband_ε2": {"0.5 eV": 97, "0.75 eV": 51, "1 eV": 34, "1.25 eV": 25, "1.5 eV": 20, "2 eV": 14, "3 eV": 7.4, "5 eV": 3.3}, "plasmonic_quality_−ε1/ε2_at_633_nm": 1.1, "colour_CIELAB": {"L*": 89, "a*": -1, "b*": 7, "C*": 7}, "sunlight_absorbed_by_an_opaque_piece_percent": 24, "daylight_through_a_10_nm_film_percent": 29, "width_of_hyperbolic_range_eV": 0.0, "absorption_of_a_small_sphere_in_water_um2_per_um3": {"400 to 700 nm": 20, "700 to 1350 nm": 3.0}, "mean_interband_ε2_from_800_to_2500_nm": 40}, "structure": {"cell": {"a": 5.704, "b": 4.57, "c": 8.049, "beta": 108.81}, "sites": [["Ag", "2m", 0.0503, 0, 0.792], ["Ag", "2m", 0.4053, 0, 0.1415], ["Ag", "2n", 0.2763, 0.5, 0.7233], ["Ag", "2n", 0.2796, 0.5, 0.3593], ["Zn", "2m", 0.2752, 0, 0.5352], ["Sn", "1b", 0, 0.5, 0]], "relaxed_in": "r²SCAN", "starting_structure": "a calculated one from the Alexandria database"}, "ground_state": {"method": "r²SCAN", "program": "dft", "energy_above_hull_meV_per_atom": 76, "magnetic_order": "none"}, "notes_on_the_results": {"notes": ["The free electrons' plasma energy is 6.28 eV (6.9 along b, 6.6 at 7° from c and 5.3 nearly perpendicular to the bc plane). The plasmon is given for light polarised in the direction in which the crystal conducts best. That polarisation's ε₁ first rises through zero at 7.25 eV, but with an ε₂ of 2.3 that is too damped to count as a plasmon. With such a loss a zero counts only if its width is under a fifth of its energy, and this one's width is more than that energy. That polarisation has no plasmon up to 21 eV.", "For light polarised in the direction in which the crystal conducts best, the ε₂ of the transitions between bands is already over 1 at 0.3 eV, the lowest energy that is looked at, so no onset is given.", "At 633 nm, depending on the polarisation, the reflectance runs from 70 to 78%, a contrast of 8 points.", "The absorption of a small sphere of it in water has no strong, clear peak between 0.5 and 5 eV, but rises to 134 μm² per μm³ by 5 eV. The sphere's plasmon needs ε₁ near −3.5 and a small ε₂.", "From 7.26 eV to 7.54 eV, ε₁ is negative for one polarisation and positive for another. But to count as hyperbolic it has to be larger in size than ε₂ in both, and no such range is 0.05 eV wide. Within that stretch it comes nearest at 7.44 eV, where ε is −0.07 + 2.2i at 42° from a and 0.07 + 2.3i along b."]}, "run_times": {"this_property": ["r²SCAN single point with independent-particle optics (11 atoms, 288 k-points, 144-point k-mesh for the optics, 156 bands, k·p interpolation between the k-points): 62 s on 16 vCPUs (Intel Xeon)."]}}